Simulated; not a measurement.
{"formula": "K3NaNp2O9", "space_group": "P-3m1", "property": "effective masses", "method": {"name": "r²SCAN without spin–orbit coupling or phonons, as the bare bands' conductivity masses, averaged over each edge's carriers at 300 K", "program": "The DFT code and BoltzTraP2 26.3.1"}, "notes": ["A carrier's mass is the harmonic mean over directions.", "The distance to the next band is the least at one k-point, among the states within 0.1 eV of the edge.", "A density-of-states mass gives the effective density of states at 300 K, and can lie under the conductivity mass where a band isn't parabolic.", "Values are capped at 50 mₑ. A heavier mass is only rough, and the interpolation's noise can make it far too light.", "In reality an actinide's 5f bands are much changed by spin–orbit coupling and by correlation, which are left out, so the figures for any edge that is made of them are only a rough guide.", "The remaining notes are on the crystal's structure and ground state.", "Where empty 5f levels set the gap, that in r²SCAN can be far narrower than a hybrid functional's, and we haven't tested it against measurement.", "With spin–orbit coupling a gap in r²SCAN is usually too narrow, so it needn't be nearer the real one than the gap without."], "caution": "Some of these results are doubtful; see the notes after them.", "structure": {"cell": {"a": 6.016, "c": 7.427}, "sites": [["K", "1a", 0, 0, 0], ["K", "2d", "1/3", "2/3", 0.3513], ["Na", "1b", 0, 0, 0.5], ["Np", "2d", "1/3", "2/3", 0.8361], ["O", "3e", 0.5, 0, 0], ["O", "6i", 0.1813, 0.8187, 0.6895]], "relaxed_in": "r²SCAN", "starting_structure": "a calculated one from the Alexandria database"}, "values": {"electron_mass_mₑ": "over 50", "electron_masses_by_direction_mₑ": {"in the ab plane": "over 50", "along c": "over 50"}, "electron_density_of_states_mass_mₑ": 31, "effective_density_of_conduction_states_at_300_K_per_cm3": 4.4e+21, "conduction_bottom_at": "A", "distance_to_the_next_conduction_band_eV": 0.0, "hole_mass_mₑ": 3.4, "hole_masses_by_direction_mₑ": {"in the ab plane": 5.4, "along c": 1.9}, "hole_density_of_states_mass_mₑ": 7.7, "effective_density_of_valence_states_at_300_K_per_cm3": 5.3e+20, "valence_top_at": "A", "distance_to_the_next_valence_band_eV": 0.0}, "ground_state": {"method": "r²SCAN", "program": "dft", "energy_above_hull_meV_per_atom": 66, "magnetic_order": "none"}, "notes_on_the_results": {"notes": ["Electrons, whose edge lies at A: 140 mₑ in the ab plane and 260 along c, with a harmonic mean of 170. Their density-of-states mass, with all bands and valleys, is 31.1 mₑ. At the edge's own wavevector, the next band lies 0.06 eV higher. Among the states within 0.1 eV of the edge, that vertical distance falls to zero.", "Two bands meet at the valence top, to within 5 meV.", "The gap of these bands, 1.16 eV, is well under HSE06's with spin–orbit coupling, 2.21, so their edges may be other states than the real ones, or have other shapes."], "on_the_method": {"known_error": "We have no test on bands as narrow as its electrons' and holes', whose masses depend strongly on the functional, and whose real carriers often hop as small polarons."}}, "run_times": {"this_property": ["r²SCAN single point with band energies, 2 runs (15 atoms, 36 k-points): 9 s (bands at 11 k-points) and 23 s (bands at 38 k-points) on 4 vCPUs (Intel Xeon).", "r²SCAN single point with band energies, 4 runs (15 atoms, 36 k-points): from 14 s (bands at 260 k-points) to 30 s (bands at 320 k-points) on 16 vCPUs, summing to 73 s.", "BoltzTraP2, band interpolation and Boltzmann transport (15 atoms, 5 bands, 502 irreducible k-points): 27 s on 4 vCPUs (Intel Xeon).", "Together these used 23 vCPU-minutes."]}}